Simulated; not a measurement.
{"formula": "SrNi2Ge", "space_group": "P6_3/mmc", "property": "Bader charges", "method": {"name": "r²SCAN, with Bader's analysis of the density", "program": "our DFT code", "known_error": "In our tests on over 100 crystals, our DFT code's and VASP's mean charges of an element differed by 0.01 e in the median, and by about 0.3 e at most, in perchlorates, where our DFT code's match a calculation with all the electrons."}, "notes": ["A Bader charge is not an oxidation state: in a salt it's usually smaller, and in an alloy it also counts how the atoms share the space.", "Our own script averages the atoms' charges, and gives any maximum of the density on a bond between two like atoms of a non-metal or metalloid to those atoms.", "Electrons between the atoms, as in an electride, count as an atom's unless the density has a maximum there."], "values": {"mean_charges_e": {"Sr": 1.35, "Ni": -0.45, "Ge": -0.45}, "mean_basin_volumes_Å3": {"Sr": 20.3, "Ni": 17.0, "Ge": 21.8}}, "structure": {"cell": {"a": 4.092, "c": 10.502}, "sites": [["Sr", "2c", "1/3", "2/3", 0.25], ["Ni", "4f", "1/3", "2/3", 0.5329], ["Ge", "2a", 0, 0, 0]], "relaxed_in": "r²SCAN", "starting_structure": "a calculated one from the Materials Project"}, "ground_state": {"method": "r²SCAN", "program": "our DFT code", "energy_above_hull_meV_per_atom": 2, "magnetic_order": "none"}, "run_times": {"this_property": ["Our DFT code, r²SCAN single point with Bader charges (8 atoms, 720 k-points): 24 s on 4 vCPUs (AMD EPYC)."]}}